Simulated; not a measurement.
{"formula": "Co3O2(BO3)", "space_group": "Pbam", "property": "effective masses", "method": {"name": "r²SCAN+U without spin–orbit coupling or phonons, as the bare bands' conductivity masses, averaged over each edge's carriers at 300 K", "program": "The DFT code and BoltzTraP2 26.3.1", "known_error": "We have no test on magnets, whose masses depend strongly on the functional and the U."}, "notes": ["A carrier's mass is the harmonic mean over directions.", "The distance to the next band is the least at one k-point, among the states within 0.1 eV of the edge.", "A density-of-states mass is that of one band with both spins which would hold as many carriers.", "The moments are held in their order, which a real crystal may have lost at 300 K. Another order, even of nearly the same energy, can halve or double a heavy mass.", "These masses can depend strongly on the U, and with the same U two codes differed by a quarter in one of our tests. Real carriers in such a crystal may hop as small polarons, which are left out.", "Coordinates of k are in the reciprocal axes of the conventional cell.", "The remaining notes are on the crystal's structure and ground state.", "In our tests on oxides, the gap in r²SCAN with a U missed measured ones by 0.5 eV on average, and was about as often too wide as too narrow.", "r²SCAN+U can choose the wrong magnetic order, or give one to a crystal that really has none."], "caution": "Some of these results are doubtful; see the notes after them.", "values": {"electron_mass_mₑ": 1.8, "electron_masses_by_direction_mₑ": {"along b": 0.85, "along c": 4.1, "along a": 4.3}, "electron_density_of_states_mass_mₑ": 1.4, "effective_density_of_conduction_states_at_300_K_per_cm3": 4.1e+19, "conduction_bottom_at": "Γ", "distance_to_the_next_conduction_band_of_its_spin_eV": 0.04, "distance_to_the_conduction_bottom_of_the_other_spin_eV": 0.19, "hole_mass_mₑ": 1.9, "hole_masses_by_direction_mₑ": {"along b": 1.4, "along a": 1.8, "along c": 3.2}, "hole_density_of_states_mass_mₑ": 1.2, "effective_density_of_valence_states_at_300_K_per_cm3": 3.1e+19, "valence_top_at": "Γ", "distance_to_the_next_valence_band_of_its_spin_eV": 0.15, "distance_to_the_valence_top_of_the_other_spin_eV": 0.23}, "structure": {"cell": {"a": 9.318, "b": 12.009, "c": 2.962}, "sites": [["Co", "2a", 0, 0, 0], ["Co", "2d", 0, 0.5, 0.5], ["Co", "4g", 0.2428, 0.3878, 0], ["Co", "4h", 0.0029, 0.7762, 0.5], ["B", "4g", 0.235, 0.6394, 0], ["O", "4g", 0.1189, 0.1415, 0], ["O", "4g", 0.1586, 0.5403, 0], ["O", "4g", 0.1608, 0.7388, 0], ["O", "4h", 0.1165, 0.3585, 0.5], ["O", "4h", 0.1249, 0.9194, 0.5]], "relaxed_in": "r²SCAN+U (U = 2.3 eV on Co)", "starting_structure": "a measured one from the Crystallography Open Database"}, "ground_state": {"method": "r²SCAN+U", "program": "dft", "energy_above_hull_meV_per_atom": 27, "magnetic_order": "ferrimagnetic"}, "notes_on_the_results": {"notes": ["HSE06 puts the valence top at zone-boundary point k = (0, 0, 0.5), so the holes' masses may differ from these."]}, "run_times": {"this_property": ["r²SCAN+U single point with band energies, 9 runs (36 atoms, 120 k-points, spin-polarised): from 50 s (bands at 50 k-points) to 96 s (bands at 227 k-points) on 16 vCPUs (AMD EPYC), summing to 12 min.", "BoltzTraP2, band interpolation and Boltzmann transport (36 atoms, 21 bands, 539 irreducible k-points): 22 s on 4 vCPUs (Intel Xeon).", "Together these used 3.1 vCPU-hours."]}}